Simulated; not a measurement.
{"formula": "MgRh6Zn5", "space_group": "Immm", "property": "relaxed structure and formation energy", "method": {"name": "r²SCAN", "program": "dft", "known_error": "On alloys and other crystals with few anions or none in our tests, it missed measured formation enthalpies by 0.05 eV per atom and volumes by 1.5% on average. Its competing phases and elements may have used any of our builds. Put on one zero, their energies agreed within 0.13 meV per atom in nine of ten, but about one magnetic run in fifty ended in another state."}, "notes": ["A learned potential took the relaxation's first steps, and DFT finished it. No distortion of lower symmetry was looked for, except any that an order of spins or orbitals brings, so the crystal may be unstable against one.", "The hull is built from a list of measured and predicted phases of these elements, in the same method. Most of those were relaxed by a learned potential and then loosely by DFT, which in a few left the potential's cell as it was.", "In our tests the cohesive energies of 22 transition metals missed by 0.4 eV per atom on average, and a compound carries its elements' errors in proportion.", "The states at the Fermi level are averaged over about 0.1 eV.", "A label such as Rh1 counts that element's sites, in the structure's order.", "The formation energy is relative to hcp Mg, fcc Rh and hcp Zn.", "Our list of phases has no other structure of this formula, so none was compared."], "values": {"formation_energy_eV_per_atom": -0.445, "energy_above_hull_meV_per_atom": 0, "cohesive_energy_eV_per_atom": 3.92, "band_gap_eV": 0.0, "states_at_fermi_level_per_eV_per_atom": 0.51, "unenhanced_sommerfeld_coefficient_mJ_per_K2_per_mol_of_atoms": 1.2, "density_g_per_cm3": 9.92, "volume_Å3_per_atom": 13.51, "magnetic_order": "none", "dimensions_of_bonding": 3, "is_polar": false, "nearest_neighbours_Å": {"Rh–Zn": 2.57, "Mg–Rh": 2.63}, "neighbours": {"Mg": "8 Rh (4 at 2.63 and 4 at 2.65 Å) and 6 Zn (4 at 2.96 and 2 at 3.00 Å)", "Rh1": "6 Zn (2 at 2.57, 2 at 2.58 and 2 at 2.59 Å), 2 Mg at 2.63 Å and 6 Rh (1 at 2.89, 4 at 3.03 and 1 at 3.11 Å)", "Rh2": "7 Zn at 2.57 to 2.62 Å, 1 Mg at 2.65 Å and 6 Rh (3 at 2.95, 2 at 3.03 and 1 at 3.06 Å)", "Zn1": "8 Rh (4 at 2.57 and 4 at 2.61 Å), 2 Mg at 3.00 Å and 4 Zn at 3.01 Å", "Zn2": "8 Rh (2 at 2.57 and 6 at 2.58 Å) and 6 Zn (2 at 3.00, 2 at 3.01 and 2 at 3.03 Å)", "Zn3": "8 Rh (4 at 2.59 and 4 at 2.62 Å), 2 Mg at 2.96 Å and 4 Zn (2 at 3.00 and 2 at 3.03 Å)"}, "lowest_mixture_of_other_formulas": [{"formula": "MgRh4Zn3", "space_group": "P4/mmm", "share_of_atoms": 0.667, "formation_energy_eV_per_atom": -0.447, "structure_is_from": "our own calculations"}, {"formula": "RhZn", "space_group": "Pm-3m", "share_of_atoms": 0.333, "formation_energy_eV_per_atom": -0.436, "structure_is_from": "the Materials Project"}], "energy_above_that_mixture_meV_per_atom": -2}, "structure": {"cell": {"a": 4.244, "b": 6.006, "c": 12.724}, "sites": [["Mg", "2a", 0, 0, 0], ["Rh", "4h", 0, 0.2409, 0.5], ["Rh", "8l", 0, 0.2546, 0.1696], ["Zn", "2d", 0.5, 0, 0.5], ["Zn", "4i", 0, 0, 0.3323], ["Zn", "4j", 0.5, 0, 0.1626]], "relaxed_in": "r²SCAN", "before_relaxation": {"source": "a calculated one from the Alexandria database", "space_group": "Immm", "cell": {"a": 4.294, "b": 6.084, "c": 12.877}, "sites": [["Mg", "2a", 0, 0, 0], ["Rh", "4h", 0, 0.2417, 0.5], ["Rh", "8l", 0, 0.2543, 0.1696], ["Zn", "2d", 0.5, 0, 0.5], ["Zn", "4i", 0, 0, 0.3325], ["Zn", "4j", 0.5, 0, 0.1627]]}}, "notes_on_the_results": {"notes": ["The relaxed crystal is itself among the listed phases, one from Alexandria.", "No lower state came from starting with parallel or opposed spins."]}, "run_times": {"relaxation_and_ground_state": ["The learned potential PET-MAD, first guess at the structure, which DFT may not use (12 atoms): 12 s on 4 vCPUs (AMD EPYC).", "r²SCAN single point, 9 runs (12 atoms): from 19 s (192 k-points, light settings) to 58 s (192 k-points, spin-polarised, light settings) on 4 vCPUs, summing to 5.8 min.", "r²SCAN single point, 2 runs (24 atoms, 96 k-points, spin-polarised, light settings): 12 to 18 s each on 16 vCPUs (AMD EPYC).", "r²SCAN relaxation (12 atoms, 243 k-points, 5 steps): 14 s on 16 vCPUs (AMD EPYC).", "r²SCAN single point with band energies (12 atoms, 243 k-points, bands at 210 k-points): 15 s on 16 vCPUs (AMD EPYC).", "Together these used 40 vCPU-minutes."]}}